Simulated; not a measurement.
{"formula": "C8H8Br2O6", "space_group": "P2_1/c", "property": "band gap", "method": {"name": "HSE06, without phonons or spin–orbit coupling, but for the values that name the coupling", "program": "dft", "known_error": ""}, "caution": "The crystal's structure or ground state is in some doubt; see the notes after the results.", "values": {"band_gap_eV": 3.65, "gap_type": "direct", "valence_top_at": "Γ", "conduction_bottom_at": "Γ", "least_direct_gap_eV": 3.65, "band_gap_with_spin_orbit_eV": 3.64}, "structure": {"cell": {"a": 10.416, "b": 7.284, "c": 6.878, "beta": 94.88}, "sites": [["C", "4e", 0.0409, 0.1762, 0.4658], ["C", "4e", 0.0858, 0.6457, 0.9966], ["C", "4e", 0.129, 0.0321, 0.462], ["C", "4e", 0.2643, 0.0767, 0.4257], ["H", "4e", 0.0736, 0.1857, 0.9407], ["H", "4e", 0.3726, 0.2406, 0.2967], ["H", "4e", 0.4313, 0.6773, 0.1791], ["H", "4e", 0.4581, 0.664, 0.8309], ["O", "4e", 0.2769, 0.2282, 0.3267], ["O", "4e", 0.3561, 0.5198, 0.9847], ["O", "4e", 0.4964, 0.7698, 0.7722], ["Br", "4e", 0.1916, 0.6431, 0.4874]], "relaxed_in": "r²SCAN+rVV10", "starting_structure": "a measured one from the Crystallography Open Database"}, "ground_state": {"method": "r²SCAN+rVV10", "program": "dft", "energy_above_hull_meV_per_atom": 161, "band_gap_eV": 2.92, "magnetic_order": "none"}, "notes_on_the_results": {"notes": ["The gap with spin–orbit coupling is HSE06's, less the 0.01 eV that the coupling takes from the gap in r²SCAN on this structure.", "The remaining notes are on the crystal's structure and ground state.", "The crystal's relaxation moved far from the starting structure.", "Its volume ends 7% smaller than in the measured structure from which it began. The calculation leaves out thermal and zero-point expansion."]}, "run_times": {"this_property": ["HSE06 single point with band energies (48 atoms, 24 k-points, bands at 5 k-points): 21 s on 32 vCPUs (AMD EPYC).", "r²SCAN single point, 2 runs (48 atoms): 5 s (24 k-points) and 12 s (90 k-points) on 16 vCPUs.", "r²SCAN single point with band energies, 2 runs (48 atoms, 24 k-points): 9 s (bands at 51 k-points) and 10 s (bands at 11 k-points) on 16 vCPUs.", "r²SCAN+SOC single point with band energies (48 atoms, 24 k-points, with a search for the band edges over many further k-points): 20 s on 16 vCPUs (Intel Xeon).", "Together these used 26 vCPU-minutes.", "Of these, the runs added for a study of the band edges with spin–orbit coupling (methods run: r²SCAN, r²SCAN+SOC) used 15 vCPU-minutes.", "A calculation may also rest on runs that weren't added for it."]}}